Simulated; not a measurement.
{"formula": "LiMnIrH6", "space_group": "F-43m", "property": "effective masses", "method": {"name": "r²SCAN without spin–orbit coupling or phonons, as the bare bands' conductivity masses, averaged over each edge's carriers at 300 K", "program": "The DFT code and BoltzTraP2 26.3.1", "known_error": "We have no test on magnets or on bands as narrow as its holes', whose masses depend strongly on the functional, and whose real carriers often hop as small polarons."}, "notes": ["The distance to the next band is the least at one k-point, among the states within 0.1 eV of the edge.", "The masses are averaged over magnetic domains.", "Spin–orbit coupling on its heavy atoms can change the masses markedly.", "The moments are held in their order, which a real crystal may have lost at 300 K. Another order, even of nearly the same energy, can halve or double a heavy mass.", "The remaining notes are on the crystal's structure and ground state.", "With spin–orbit coupling a gap in r²SCAN is usually too narrow, so it needn't be nearer the real one than the gap without.", "r²SCAN can choose the wrong magnetic order, or give one to a crystal that really has none."], "caution": "The crystal's structure or ground state is in some doubt; see the notes after the results.", "values": {"electron_mass_mₑ": 0.79, "electron_density_of_states_mass_mₑ": 1.3, "effective_density_of_conduction_states_at_300_K_per_cm3": 3.6e+19, "distance_to_the_next_conduction_band_of_its_spin_eV": 0.0, "hole_mass_mₑ": 3.5, "hole_density_of_states_mass_mₑ": 9.8, "effective_density_of_valence_states_at_300_K_per_cm3": 7.7e+20, "distance_to_the_next_valence_band_of_its_spin_eV": 0.0}, "structure": {"cell": {"a": 6.591}, "sites": [["Li", "4a", 0, 0, 0], ["Mn", "4b", 0.5, 0.5, 0.5], ["Ir", "4c", 0.25, 0.25, 0.25], ["H", "24g", 0.501, 0.25, 0.25]], "relaxed_in": "r²SCAN", "starting_structure": "a calculated one, made by putting other elements into a structure from the Materials Project or the Crystallography Open Database and relaxing it with the learned potential PET-OMat"}, "ground_state": {"method": "r²SCAN", "program": "dft", "energy_above_hull_meV_per_atom": 0, "magnetic_order": "antiferromagnetic"}, "notes_on_the_results": {"notes": ["Two bands of one spin meet at the conduction bottom, to within 5 meV.", "The magnetic cell is twice as large as the crystal's primitive cell. That folds the bands, so the next band can be the same one, brought from another wavevector.", "The remaining notes are on the crystal's structure and ground state.", "Without a U, the gap in r²SCAN of a compound with moments on an open d shell can be several times too narrow."]}, "run_times": {"this_property": ["r²SCAN single point with band energies, 5 runs (18 atoms, 256 k-points, spin-polarised): from 13 s (bands at 50 k-points) to 34 s (bands at 320 k-points) on 16 vCPUs (Intel Xeon), summing to 2.0 min.", "r²SCAN single point with band energies, 2 runs (18 atoms, 256 k-points, spin-polarised): 22 s (bands at 6 k-points) and 33 s (bands at 1 k-point) on 4 vCPUs (Intel Xeon).", "BoltzTraP2, band interpolation and Boltzmann transport (18 atoms, 10 bands, 513 irreducible k-points): 19 s on 4 vCPUs (AMD EPYC).", "Together these used 37 vCPU-minutes."]}}